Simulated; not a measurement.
{"formula": "LaRhAl6", "space_group": "P4/mmm", "property": "surface energy and work function", "of": {"face": "(0 0 1)", "termination": "half a plane of La, with Al at 1.25 Å beneath it as cut"}, "method": {"name": "r²SCAN on a slab", "program": "dft", "known_error": "In our r²SCAN tests, work functions were 0.2 eV too low on average and up to 0.7 (37 faces of 16 crystals), and five elements' mean surface energies within 21% of measurement; compounds' are untested."}, "notes": ["The surface stress is rough: in our test on one face of a metal, it went from 0.8 to 1.9 N/m with the mesh and the thickness.", "The cut leaves half of one plane on each side, and a face that ends in a whole plane can have very different values.", "The cut breaks 43.6 La–Al (3.28 to 3.56 Å) and 5.5 Al–Al (2.51 Å) bonds per nm², for the two new faces together.", "The slab is bare and stoichiometric. A learned potential (PET-OMat) chose its cut and starting positions, from which r²SCAN relaxed it. A reconstruction may have been missed, and no other thickness was tried."], "structure": {"cell": {"a": 4.282, "c": 8.408}, "sites": [["La", "1a", 0, 0, 0], ["Rh", "1b", 0, 0, 0.5], ["Al", "2h", 0.5, 0.5, 0.1492], ["Al", "4i", 0, 0.5, 0.3387]], "relaxed_in": "r²SCAN", "starting_structure": "a calculated one from the Open Quantum Materials Database", "slab": {"atoms": 32, "thickness_A": 16.8, "surface_cell": {"a": 4.28, "b": 8.56, "gamma": 90.0}}}, "values": {"surface_energy_J_per_m2": 1.36, "work_function_eV": 3.26, "tensile_surface_stress_averaged_over_directions_N_per_m": 2.3, "outer_atoms_move_out_from_slab_middle_A": {"La": -0.39}}, "ground_state": {"method": "r²SCAN", "program": "dft", "energy_above_hull_meV_per_atom": 17, "magnetic_order": "none"}, "notes_on_the_results": {"notes": ["Another cut of this face gives 1.42 J/m², as the mean of its two sides."]}, "run_times": {"this_property": ["The learned potential PET-OMat, first guess at the structure, which DFT may not use (8 atoms): 6 s on 4 vCPUs (AMD EPYC).", "The learned potential PET-OMat, screening and relaxations of candidate slabs, 3 runs (at most 112 atoms): from 30 s (1 face) to 4.8 min (12 faces) on 16 vCPUs (AMD EPYC), summing to 5.8 min.", "r²SCAN relaxation in a fixed cell, 4 runs (cell with vacuum): from 14 s (16 atoms, 81 k-points, 4 steps) to 41 s (32 atoms, 45 k-points, 5 steps) on 16 vCPUs (Intel Xeon), summing to 2.0 min.", "r²SCAN single point, 5 runs: from 15 s (16 atoms, 728 k-points) to 33 s (32 atoms, 65 k-points, cell with vacuum) on 16 vCPUs (Intel Xeon), summing to 2.1 min.", "r²SCAN single point, 3 runs (8 atoms): from 22 s (1,352 k-points) to 46 s (1,430 k-points) on 4 vCPUs (Intel Xeon), summing to 1.7 min.", "Together these used 2.8 vCPU-hours.", "These runs were for 4 cuts of its faces together."]}}